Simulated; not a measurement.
{"formula": "Ba2CaTe3", "space_group": "P-3m1", "property": "refractive index and optical absorption", "method": {"name": "r²SCAN+rVV10 by independent particles, moved to HSE06's gap, without excitons, local fields, phonons or spin–orbit coupling", "program": "dft", "known_error": "In our tests on 54 crystals with direct gaps over 1.2 eV, it missed the refractive index measured below the gap by 3% on average, while Abbe numbers were about a quarter too high, and absorption near the edge was often only half the measured."}, "notes": ["The onsets share the error of HSE06's gap. In our tests on 150 semiconductors to which it gave 1 to 4 eV, HSE06 missed the measured gap by 0.3 eV on average, and was up to about 1 eV too narrow in ionic ones.", "The remaining notes are on the crystal's structure and ground state.", "The gap in r²SCAN+rVV10 is typically 20 to 30% too narrow, by our tests.", "With spin–orbit coupling a gap in r²SCAN+rVV10 is usually too narrow, so it needn't be nearer the real one than the gap without."], "caution": "Some of these results are doubtful; see the notes after them.", "structure": {"cell": {"a": 4.797, "c": 11.804}, "sites": [["Ba", "2d", "1/3", "2/3", 0.3227], ["Ca", "1a", 0, 0, 0], ["Te", "1b", 0, 0, 0.5], ["Te", "2d", "1/3", "2/3", 0.8551]], "relaxed_in": "r²SCAN+rVV10", "starting_structure": "a calculated one from the Open Quantum Materials Database"}, "values": {"refractive_index_at_long_wavelengths": 2.37, "electronic_permittivity": 5.62, "refractive_index_at_589_nm": 2.58, "refractive_index_at_589_nm_by_polarisation": {"across c": 2.57, "along c": 2.59}, "birefringence_at_long_wavelengths": 0.013, "birefringence_at_589_nm": 0.023, "abbe_number": null, "onset_of_direct_absorption_at_1_per_μm_eV": 2.83, "onset_above_band_gap_eV": 0.65, "onset_of_direct_absorption_at_10_per_μm_eV": 2.96, "direct_absorption_at_589_nm_per_μm": 0, "efficiency_of_an_ideal_solar_cell_0.5_μm_thick_by_direct_absorption_percent": 4.8}, "ground_state": {"method": "r²SCAN+rVV10", "program": "dft", "energy_above_hull_meV_per_atom": 24, "magnetic_order": "none"}, "notes_on_the_results": {"notes": ["Every transition is moved up by 0.44 eV, which makes the least direct gap 2.83 eV, as in HSE06. The band gap in HSE06 is 2.18 eV, and without phonons nothing is absorbed between the two.", "The transition across r²SCAN+rVV10's least direct gap, at M, is allowed: its Kane energy 2|p|²/m is 1.85 eV, as a mean over polarisations (0.90 across c and 3.8 along c). Another strong transition lies only 0.05 eV higher, and isn't counted.", "The polarisations' onsets lie close together: their spread, from where one reaches 1 per μm to where all do, is 0.01 eV.", "Up to 10 eV, the mean ε₂, smoothed, has peaks of 9.0 at 5.7 eV and 1.9 at 9.3 eV.", "The mean index rises by 0.2200 from 656 to 486 nm, for an Abbe number of 7.2, which doesn't count, since with phonons the crystal would absorb some of that light across its indirect gap.", "Sunlight (AM1.5G) offers 11.0 mA/cm² above the band gap of 2.18 eV, of which a film 500 nm thick on a mirror, with no reflection at its front, absorbs 2.8 by direct transitions. With only the radiative loss of a perfect absorber with that gap, a film's efficiency would be 4.8%. With so indirect a gap a real film also absorbs with a phonon's help, as silicon does, and could be far more efficient.", "Spin–orbit coupling, which is left out, narrows the least direct gap by 0.25 eV, and may move the onsets by as much."]}, "run_times": {"this_property": ["HSE06 single point with band energies (6 atoms, 50 k-points, bands at 1 k-point): 18 s on 16 vCPUs (AMD EPYC).", "r²SCAN+rVV10 single point with independent-particle optics, 2 runs (6 atoms, 72 k-points): 15 s (1 k-point for the optics, 29 empty bands) and 4.4 min (55 empty bands) on 4 vCPUs (AMD EPYC).", "Together these used 23 vCPU-minutes."]}}